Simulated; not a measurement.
{"formula": "Rb2IF", "space_group": "P4/nmm", "property": "electric field gradients and quadrupole couplings", "method": {"name": "r²SCAN+rVV10", "program": "dft", "known_error": "In our tests on 74 crystals, 83 quadrupole couplings of various elements lay typically 10% from the measured ones, and within 25% four times in five, though small ones can be far off."}, "notes": ["The gradients are for atoms at rest. Vzz is the tensor's principal value of largest size. A coupling is the size of eQVzz/h, for the isotope's tabulated quadrupole moment Q (Stone, IAEA, INDC(NDS)-0833, 2021). A site's number counts its element's sites in the structure's order.", "Spin–orbit coupling is left out, which can move the gradients at and beside I. In our tests it moved some heavy elements' by next to nothing, and Bi's in Bi₂Se₃ by over half.", "The remaining notes are on the crystal's structure and ground state.", "The gap of a halide in r²SCAN+rVV10 is typically 25 to 35% too narrow, by our tests.", "With spin–orbit coupling a gap in r²SCAN+rVV10 is usually too narrow, so it needn't be nearer the real one than the gap without."], "structure": {"origin_choice": 2, "cell": {"a": 5.195, "c": 10.253}, "sites": [["Rb", "2a", 0.75, 0.25, 0], ["Rb", "2c", 0.25, 0.25, 0.3387], ["I", "2c", 0.25, 0.25, 0.7], ["F", "2c", 0.25, 0.25, 0.085]], "relaxed_in": "r²SCAN+rVV10", "starting_structure": "a calculated one from the Alexandria database"}, "values": {"sites": {"Rb1": {"Vzz_1e21_V_per_m2": 5.86, "asymmetry": 0.0, "isotope": "87Rb", "quadrupole_coupling_size_MHz": 18.9, "highest_NQR_line_MHz": 9.46}, "Rb2": {"Vzz_1e21_V_per_m2": -5.43, "asymmetry": 0.0, "isotope": "87Rb", "quadrupole_coupling_size_MHz": 17.5, "highest_NQR_line_MHz": 8.76}, "I": {"Vzz_1e21_V_per_m2": -1.41, "asymmetry": 0.0, "Vzz_axis": "along c (along its bonds to F and Rb)", "isotope": "127I", "quadrupole_coupling_size_MHz": 23.4, "highest_NQR_line_MHz": 7.03}, "F": {"Vzz_1e21_V_per_m2": -0.39, "asymmetry": 0.0}}}, "ground_state": {"method": "r²SCAN+rVV10", "program": "dft", "energy_above_hull_meV_per_atom": 0, "magnetic_order": "none"}, "notes_on_the_results": {"notes": ["By Löwdin's projections, I's p orbital along the axis of Vzz holds 1.91 electrons, and the two across it 1.91 each on average. These counts move charge from anions to cations, so they compare only between sites with like neighbours, and to about 0.03 electron. In our tests an imbalance of under 0.2 electron followed the gradient poorly."]}, "run_times": {"this_property": ["r²SCAN+rVV10 single point with electric field gradients (8 atoms, 150 k-points): 24 s on 4 vCPUs (Intel Xeon).", "r²SCAN+rVV10 single point (8 atoms, 150 k-points): 26 s on 4 vCPUs (Intel Xeon).", "Together these used 3.3 vCPU-minutes."]}}